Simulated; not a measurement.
{"formula": "RbSn2(PO4)3", "space_group": "R-3", "property": "point defect", "of": {"defect": "N on O's site", "site": ["O", "18f", 0.0896, 0.8593, 0.7042]}, "method": {"name": "r²SCAN supercell at one k-point, searched from several starting structures in PBEsol, corrected for its size, and set against HSE06's band edges", "program": "VASP 6.6.1, with our DFT code for the band edges and the permittivity, and pydefect 0.10.1 for the correction", "known_error": "Twenty-four acceptors' levels were 0.26 eV from measured ones on average, and mostly too deep; formation energies were 0.5 eV off for Schottky and Frenkel pairs, nearly all in halides, and a like calculation of neutral oxygen vacancies was 0.8 eV off."}, "notes": ["N₂ and O₂ are taken as no richer than at 1000 K and 1 bar, and all else is at 0 K.", "Each charge's spin was chosen at a k-point that splits degenerate levels, and in PBEsol unless another came close there, so a higher one may be the true one. Only the nearest neighbours are listed, so longer bonds may be left out. HSE06 often makes so wide a gap too narrow, by a few tenths of an eV or, in the widest, by over 2 eV, so levels may lie further from one edge or both than is given, and one just inside the true gap may be missed. The edges' error also passes into the formation energies of charged states, and of those with a shallow or localised carrier.", "The remaining notes are on the crystal's structure and ground state.", "The gap in r²SCAN is typically 20 to 30% too narrow, by our tests."], "values": {"host_band_gap_eV": 5.7, "stable_charges": [1, 0, -1], "transition_levels": [{"charges": "+1/0", "above_valence_band_eV": 1.39, "below_conduction_band_eV": 4.31}, {"charges": "0/-1", "above_valence_band_eV": 3.16, "below_conduction_band_eV": 2.54}], "formation_energy_with_fermi_level_at_valence_band_top_eV": {"+1": 1.29, "0": 2.69, "-1": 5.85}, "formation_energy_with_fermi_level_in_mid_gap_eV": 2.69, "growth_for_these_energies": {"favours_the_defect": "most", "chemical_potentials_from_elements_at_0_K_eV": {"N": -1.03, "O": -3.14}, "in_equilibrium_with": ["N₂ gas at 1000 K and 1 bar", "solid RbPO₃ from the Materials Project", "solid Sn₂P₂O₇ from the Materials Project"]}, "unpaired_electrons": {"+1": 2, "0": 1, "-1": 0}, "capture_of_a_carrier": {"charge_before": -1, "captures": "hole", "zero_phonon_line_eV": 3.16, "relaxation_energy_eV": 1.3, "mean_phonon_energy_meV": 81, "huang_rhys_factor": 16.0, "classical_barrier_to_nonradiative_capture_eV": 0.67, "emission_peak_if_radiative_eV": 1.86, "emission_width_at_300_K_eV": 0.8}}, "structure": {"cell": {"a": 8.332, "c": 24.115}, "sites": [["Rb", "3a", 0, 0, 0], ["Rb", "3b", 0, 0, 0.5], ["Sn", "6c", 0, 0, 0.1493], ["Sn", "6c", 0, 0, 0.3443], ["P", "18f", 0.0017, 0.2894, 0.2505], ["O", "18f", 0.0299, 0.8265, 0.0955], ["O", "18f", 0.0392, 0.2174, 0.1965], ["O", "18f", 0.0743, 0.8557, 0.3964], ["O", "18f", 0.0896, 0.8593, 0.7042]], "relaxed_in": "r²SCAN", "starting_structure": "a measured one from the Crystallography Open Database"}, "ground_state": {"method": "r²SCAN", "program": "our DFT code", "energy_above_hull_meV_per_atom": 0, "magnetic_order": "none"}, "notes_on_the_results": {"notes": ["Charges from +1 to −1 were calculated, in a supercell of 108 atoms whose images lie 9.4 Å apart. There, at one mean-value k-point, away from Γ, VASP relaxed 13 defect structures with PBEsol, and then, with r²SCAN, the best at each charge that the defect held. A relaxation stops, often at its first step in the second functional, once it is predicted to gain under 4 meV more in the first or 8 meV in the second, and that gain is counted. One that runs out of steps may have up to 50 meV left. The size correction (after Kumagai and Oba) uses a static permittivity of 6.7. Of three sites it is on the one that is lowest at a charge of −1, by 0.04 and 0.10 eV in PBEsol. Its other charges were started only there, and on another site its levels may differ. Of the four sites that O has, only three were calculated.", "Aligned by the mean electrostatic potential, HSE06's valence-band top lies 0.86 eV below r²SCAN's, and its conduction-band bottom 0.28 eV above r²SCAN's, whose gap is 4.56 eV with the supercell's settings. These values leave out spin–orbit coupling, which hardly changes the ground state's gap. Unless it is said below, a deep level stays put while those edges move, so its depth changes by that edge's shift.", "At a charge of −1, it has 1 P at 1.55 Å and 1 Sn at 1.98 Å, where O had 1 P at 1.54 Å and 1 Sn at 2.04 Å. At a charge of 0, with one unpaired electron and 78% of the atoms' spin on one N, it has 1 P at 1.63 Å and 1 Sn at 2.09 Å, where O had 1 P at 1.54 Å and 1 Sn at 2.04 Å. At a charge of +1, with two unpaired electrons and 73% of the atoms' spin on one N, it has 1 P at 1.67 Å and 1 Sn at 2.21 Å, where O had 1 P at 1.54 Å and 1 Sn at 2.04 Å.", "At a charge of −1 the defect can capture a hole from the valence-band top, which frees 3.16 eV. The atoms then move, by 3.0 amu^½ Å in mass-weighted distance, and give 1.30 eV to phonons, so the emission peaks at 1.86 eV. Of that relaxation, 0.35 eV is the correction for the cell's size, mostly for the ions' polarisation beyond it. The motion and its forces are only those within the cell. By the forces that set off that motion, the phonons' mean energy is 81 meV, and so the Huang–Rhys factor is 16. That makes the band 0.76 eV wide at half its height in the cold, and 0.80 eV at 300 K. The two states' parabolas cross 0.67 eV up, which is the classical barrier to capture without light. Any error in HSE06's gap passes into these energies. Stiff modes rule the phonons' mean energy, so the Huang–Rhys factor is a lower bound. The hole is taken from its band's edge, though by this method it first traps itself in this crystal, by 0.92 eV, which would lower the zero-phonon line by as much. In our tests in GaN, this method's emission peaks were 0.15 to 0.9 eV too low."]}, "run_times": {"this_property": ["Our DFT code, r²SCAN single point (36 atoms, 25 k-points): 11 s on 4 vCPUs (AMD EPYC).", "Our DFT code, HSE06 single point (36 atoms, 16 k-points): 59 s on 16 vCPUs (AMD EPYC).", "Our DFT code, r²SCAN single point with band energies (36 atoms, 50 k-points, bands at 4 k-points): 9 s on 16 vCPUs (AMD EPYC).", "Our DFT code, r²SCAN DFPT Γ-point phonons, permittivity and Born charges with their ground state (36 atoms, 25 k-points, further k-points of its own for the field's response): 83 s on 16 vCPUs (AMD EPYC).", "pydefect, finite-size charge corrections, 13 runs: 2 to 4 s each on 4 vCPUs (AMD EPYC), summing to 35 s.", "Its runs, timed or not, include those on the perfect crystal, and any on an element, but not those behind its hull of competing phases."]}}